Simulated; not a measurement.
{"formula": "SrHI", "space_group": "P4/nmm", "property": "electric field gradients and quadrupole couplings", "method": {"name": "r²SCAN+rVV10", "program": "dft", "known_error": "In our tests on 74 crystals, 83 quadrupole couplings of various elements lay typically 10% from the measured ones, and within 25% four times in five, though small ones can be far off."}, "notes": ["The gradients are for atoms at rest. Vzz is the tensor's principal value of largest size. A coupling is the size of eQVzz/h, for the isotope's tabulated quadrupole moment Q (Stone, IAEA, INDC(NDS)-0833, 2021).", "Spin–orbit coupling is left out, which can move the gradients at and beside I. In our tests it moved some heavy elements' by next to nothing, and Bi's in Bi₂Se₃ by over half.", "Our tests had no ²H.", "The remaining notes are on the crystal's structure and ground state.", "The gap in r²SCAN+rVV10 is typically 20 to 30% too narrow, by our tests.", "With spin–orbit coupling a gap in r²SCAN+rVV10 is usually too narrow, so it needn't be nearer the real one than the gap without."], "values": {"sites": {"Sr": {"Vzz_1e21_V_per_m2": 3.61, "asymmetry": 0.0, "isotope": "87Sr", "quadrupole_coupling_size_MHz": 26.6, "highest_NQR_line_MHz": 4.43}, "H": {"Vzz_1e21_V_per_m2": -0.051, "asymmetry": 0.0, "isotope": "2H", "quadrupole_coupling_size_MHz": 0.0036, "highest_NQR_line_MHz": 0.0027}, "I": {"Vzz_1e21_V_per_m2": -2.45, "asymmetry": 0.0, "Vzz_axis": "along c", "isotope": "127I", "quadrupole_coupling_size_MHz": 40.8, "highest_NQR_line_MHz": 12.2}}}, "structure": {"origin_choice": 2, "cell": {"a": 4.303, "c": 8.381}, "sites": [["Sr", "2c", 0.25, 0.25, 0.1551], ["H", "2a", 0.75, 0.25, 0], ["I", "2c", 0.25, 0.25, 0.6678]], "relaxed_in": "r²SCAN+rVV10", "starting_structure": "a calculated one from the Materials Project"}, "ground_state": {"method": "r²SCAN+rVV10", "program": "dft", "energy_above_hull_meV_per_atom": 0, "magnetic_order": "none"}, "notes_on_the_results": {"notes": ["By Löwdin's projections, I's p orbital along the axis of Vzz holds 1.78 electrons, and the two across it 1.76 each on average. These counts move charge from anions to cations, so they compare only between sites with like neighbours, and to about 0.03 electron. In our tests an imbalance of under 0.2 electron followed the gradient poorly."]}, "run_times": {"this_property": ["r²SCAN+rVV10 single point with electric field gradients (6 atoms, 216 k-points): 7 s on 4 vCPUs (AMD EPYC).", "r²SCAN+rVV10 single point (6 atoms, 216 k-points): 9 s on 4 vCPUs (AMD EPYC).", "Together these used 64 vCPU-seconds."]}}